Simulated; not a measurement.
{"formula": "Y2Cu2O5", "space_group": "Pnma", "property": "surface energy and band edges", "of": {"face": "(1 0 0)", "termination": "CuO2, with CuO2 at 0.17 Å and Y4O2 at 1.12 Å beneath it as cut"}, "method": {"name": "r²SCAN on a slab", "program": "dft", "known_error": "Magnets with a gap are untested, and on ten faces of other crystals ionisation energies were on average 0.8 eV too low in r²SCAN and 0.4 eV off in HSE06, and up to 1.7 and 1.1 too low."}, "notes": ["Those differ slightly, which adds to the error of any difference between the runs, and can by itself fail a check.", "The slab was started in the crystal's magnetic order, and no other was tried at the face.", "The moments are sizes, for each element's outermost atoms, however deep those lie. Each is within a sphere whose radius is about 0.4 of its atom's shortest bond, so a change in that bond at the face changes the value by that alone.", "The cut breaks 10.0 Y–O (2.27 to 2.34 Å) and 2.5 Cu–O (2.00 Å) bonds per nm², for the two new faces together.", "The slab's atoms weren't shaken in DFT, so any distortion that orders the orbitals at the face may have been missed. In our tests with a U on six faces whose ions have a choice of orbitals, shaking lowered two surface energies, by 12 and 23%.", "The slab is bare and stoichiometric. A learned potential (PET-OMat) chose its cut and starting positions, from which r²SCAN relaxed it, with its middle held. A reconstruction may have been missed.", "The remaining notes are on the crystal's structure and ground state.", "A real form can lie above another if it is made at high pressure or temperature. DFT can also misrank two forms, as r²SCAN puts rutile above anatase, and hcp Co above bcc.", "r²SCAN can choose the wrong magnetic order, or give one to a crystal that really has none."], "caution": "The crystal's structure or ground state is in some doubt; see the notes after the results.", "structure": {"cell": {"a": 6.199, "b": 11.181, "c": 7.133}, "sites": [["Y", "8d", 0.2483, 0.0223, 0.1201], ["Cu", "4c", 0.4096, 0.25, 0.881], ["Cu", "4c", 0.4301, 0.25, 0.3521], ["O", "4c", 0.251, 0.25, 0.1174], ["O", "8d", 0.0683, 0.5874, 0.3568], ["O", "8d", 0.0983, 0.588, 0.8882]], "relaxed_in": "r²SCAN", "starting_structure": "a measured one from the Crystallography Open Database", "slab": {"atoms": 216, "thickness_A": 18.6, "surface_cell": {"a": 13.26, "b": 13.26, "gamma": 114.9}}}, "values": {"surface_energy_J_per_m2": 0.84, "ionisation_energy_eV": 5.35, "electron_affinity_eV": 4.59, "gap_at_face_eV": 0.76, "tensile_surface_stress_averaged_over_directions_N_per_m": 1.2, "outer_atoms_move_out_from_slab_middle_A": {"Cu": -0.3, "O": -0.19}, "moment_within_spheres_of_topmost_atoms_μB": {"Cu": 0.47}, "their_moment_within_spheres_in_the_crystal_μB": {"Cu": 0.54}}, "ground_state": {"method": "r²SCAN", "program": "dft", "energy_above_hull_meV_per_atom": 47, "magnetic_order": "antiferromagnetic"}, "notes_on_the_results": {"notes": ["HSE06 wasn't run on this slab, and so gives no band edges, but it gives the crystal a gap of 2.38 eV.", "The remaining notes are on the crystal's structure and ground state.", "Another structure of this formula, a measured one (COD 1539599) in space group Pna2_1, lies 16 meV per atom below the crystal.", "Without a U, the gap in r²SCAN of a compound with moments on an open d shell can be several times too narrow."]}, "run_times": {"this_property": ["The learned potential PET-OMat, first guess at the structure, which DFT may not use (72 atoms): 21 s on 4 vCPUs (AMD EPYC).", "The learned potential PET-OMat, screening and relaxations of candidate slabs, 5 runs: from 10 s (at most 96 atoms) to 8.4 min (at most 200 atoms, 4 faces) on 16 vCPUs (AMD EPYC), summing to 17 min.", "r²SCAN relaxation in a fixed cell, 5 runs (spin-polarised, cell with vacuum): from 2.8 min (144 atoms, 4 k-points, 5 steps) to 16 min (144 atoms, 8 k-points, 13 steps) on 16 vCPUs, summing to 32 min.", "r²SCAN relaxation in a fixed cell (216 atoms, 4 k-points, spin-polarised, cell with vacuum, 5 steps): 3.3 min on 32 vCPUs (AMD EPYC).", "r²SCAN single point, 12 runs: from 29 s (72 atoms, 6 k-points, cell with vacuum) to 14 min (216 atoms, 10 k-points, spin-polarised, cell with vacuum) on 16 vCPUs (AMD EPYC), summing to 47 min.", "r²SCAN single point (144 atoms, 36 k-points, spin-polarised, cell with vacuum): 27 min on 32 vCPUs (Intel Xeon).", "r²SCAN single point with band energies, 5 runs (spin-polarised): from 25 s (72 atoms, 9 k-points, bands at 1 k-point) to 21 min (216 atoms, 10 k-points, bands at 10 k-points, cell with vacuum) on 16 vCPUs, summing to 49 min.", "r²SCAN relaxation in a fixed cell, with its SCF unconverged (72 atoms, 8 k-points, spin-polarised, cell with vacuum, 2 steps): 41 min on 16 vCPUs (AMD EPYC).", "r²SCAN relaxation in a fixed cell (72 atoms, 8 k-points, spin-polarised, cell with vacuum, 9 steps): 2.0 h on 32 vCPUs (AMD EPYC).", "HSE06 single point with band energies (72 atoms, 9 k-points, bands at 3 k-points, spin-polarised): 2.7 min on 32 vCPUs (AMD EPYC).", "HSE06 single point (72 atoms, 6 k-points, cell with vacuum): 3.4 h on 16 vCPUs (AMD EPYC).", "Together these used 184 vCPU-hours.", "These runs were for 4 cuts of its faces together."]}}